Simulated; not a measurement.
{"property": "capture of carriers at a defect's level", "host": "α-quartz SiO₂", "formula": "SiO2", "space_group": "P3_221", "defect": "C on a site of O next to Ga on a site of Si", "symbol": "C_O–Ga_Si", "level": "(+3/+2)", "method": "Every value is calculated by DFT, and not measured, in our plane-wave PAW DFT code. Each is under its method's name: the screened hybrid HSE06; DD-r²SCAN, which is r²SCAN with a share of 1/ε∞ = 0.417 of unscreened exact exchange; the middle-range hybrid HISS; or plain r²SCAN, whose gap is too narrow. The cell has 144 sites, on r²SCAN's lattice, with one mean-value k-point and smooth cutoffs centred on 510 eV (HSE06 and HISS) and 540 eV (DD-r²SCAN and r²SCAN). Each charge's start came from a search of many sites, shapes and spins in r²SCAN and HSE06, on an earlier build. HSE06 relaxed those starts. To find two states that a downhill path joins, one charge's structure is then given the other charge and relaxed. Each method relaxed both states at those spins, and followed each along the line through the minima, with closed shells kept unpolarised. Lower electronic states were searched for at both minima's structures, and not at the other points. The points take a looser SCF tolerance than the default, which moved a test's energy by under 0.2 meV. Where the carrier leaves its orbital on the defect, the difference of the two curves is extended as a straight line. Levels have Kumagai and Oba's correction (Phys. Rev. B 89, 195205), and count from that method's own band edges. The ions beyond the cell are added, as a second vibration that a point charge displaces, to the relaxation energies, Huang–Rhys factors, light, barriers and cross-sections. Cross-sections follow Alkauskas, Yan and Van de Walle (Phys. Rev. B 90, 075202), on each method's anharmonic curves. All take HSE06's electron–phonon coupling with the bands within 26 meV of the edge, uncorrected for the cell's charge, and a point charge's Sommerfeld factor at HSE06's harmonic mean mass. That analysis is by our own code. There is no spin–orbit coupling, dispersion term, vibrational entropy or narrowing of the gap by vibrations.", "lab_check": {"result": "This kind missed most of the marks that were set before it was compared with measurements. Only its levels passed. The figures are HSE06's, mostly for Si, Ge and GaN, and no gate oxide or silicon nitride was checked.", "levels": "Passed in HSE06 and DD-r²SCAN, and missed in the other two. 55 of 57 were found, and missed by 0.13 eV on average (10% of the gap), and by up to 0.67. DD-r²SCAN's missed by 0.13, HISS's by 0.18 and r²SCAN's by 0.28. Differences within a host missed by 0.14 eV, which is 90% of their mean size, though those over 0.2 eV had the right sign in 93% of pairs. The only three in oxides (Ga₂O₃ and ZnO) were all about 0.4 eV too shallow (34 to 71% of their depth). HSE06's gaps of GaN and AlN are 8% too narrow, and the other hybrids' 5 to 16% too wide. Oxides' gaps may be further off.", "relaxation_energies": "Missed. 20 were too large by 0.17 eV on average (53% of the measured mean), as an offset and not a factor, and the other hybrids' were larger still. In GaN about 0.07 eV of that comes from how the measured ones are defined. Changes within a host were good to 28%, and those over 0.1 eV had the right sign in 96% of pairs. Ten phonon energies were 37% too low, largely as they leave out the ions beyond the cell.", "light": "Missed. All 16 energies were too low, by 0.45 eV on average (17%; DD-r²SCAN's missed by 12% and HISS's by 11%) and by up to 1.3 in ZnO, though changes over 0.2 eV within a host all had the right sign. Ten widths in GaN were within 11% on average, but their order was unreliable.", "cross_sections": "Missed badly. 30 of 44 got a value. The 16 that release under three times their relaxation energy were off by a median factor of 10, and by up to 10⁵. The other 14 were off by a median factor of about 6,000, and by up to 10¹⁰ or more, nearly all too low, as were all 7 at attractive centres.", "barriers": "Missed. The cross-sections' own had a value for only 11, which missed by 0.02 eV on average, or as much as their size. Of the 16 classical barriers on the curves, 8 were under 0.1 eV, and the rest were 0.12 to 2.3 eV. So a high barrier or a small cross-section here doesn't show that the real capture is slow."}, "known_error": "A random sample, of 69 levels of 25 defects, was repeated in HSE06 in a cell about twice as large, at one k-point. In gaps over 2 eV the levels moved by 0.3% of the gap on average, the relaxation energies by 1.5% of their mean and the barriers by 5% of theirs. In narrower gaps those were 1.3%, 7% and 27%, the last mostly in a few cases. Cross-sections typically moved under twofold, but at worst by over 10⁵ (in Ge). By the later, fuller set of those repeats, about one in nine distances between the minima, and one in seven Huang–Rhys factors, moved by 10% or more. Searching 26 crossings in all coordinates changed their barriers by about 20% of their mean, and lowered 5 by over 0.1 eV. In a small cell, VASP's HSE06 repeated 172 sums of the two relaxation energies to 0.3% of their mean in the wider gaps, and to 0.5% in the narrower. In one more it ended in another electronic state, and was 55% higher. A barrier that rests on an extended curve is rough. Searching 61 defects again, with three times the random moves, found a lower state at 7 of their 183 stable charges (4%).", "definitions": "Q is the mass-weighted distance along the straight line from the higher charge's minimum (x = 0) to the lower's (x = 1). A charge's relaxation energy is its energy at the other's structure above its own minimum. Its phonon energy is from the cell's curvature along Q about that minimum, and its Huang–Rhys factor counts the phonons in its relaxation. A barrier on the curves is the least classical energy at which the two states meet, with the carrier at its band's edge. Tunnelling or a crossing off the line can make a real activation energy far lower, and a repulsive centre's field adds to it. Marcus's is (released − λ)²/4λ, for the mean relaxation energy λ, where the two are within twofold. A capture is inverted if it releases more than the final charge's relaxation energy. Light's energies are vertical ones, between the level and that band's edge. They're given where they lie in the gap and both charges keep the carrier on the defect, and don't show that it glows. A width is at half height, for a Gaussian. It takes one vibration along the line for all those in the cell, and so is narrower than they would give wherever soft and stiff ones both take part. A cross-section is for direct capture by many phonons alone, into one final structure, and is the coefficient over √(3kT/m), with the density-of-states mass. It leaves out capture through excited or hydrogen-like states, other vibrations, Auger capture and light, so a real one can be far larger. The carrier is taken to be in its band, though many oxides trap holes by themselves. A host's atom between the sites, with an empty site beside it, has sometimes just swung aside by about 1 Å, with its bonds whole. A small v is a vacancy.", "notes_with_values_in_HSE06_unless_they_name_another_method": ["Some of these results are doubtful; see the notes after them."], "band_gap_eV": {"HSE06": 7.82, "DD-r²SCAN": 10.58, "HISS": 8.97, "r²SCAN": 6.61}, "level_above_valence_band_eV": {"HSE06": 2.29, "DD-r²SCAN": 3.81, "HISS": 2.84, "r²SCAN": 1.34}, "distance_between_the_minima_u½Å": {"HSE06": 8.09, "DD-r²SCAN": 8.55, "HISS": 8.25, "r²SCAN": 7.97}, "longest_move_of_an_atom_Å": {"HSE06": 0.76, "DD-r²SCAN": 0.77, "HISS": 0.76, "r²SCAN": 0.76}, "part_of_each_relaxation_energy_from_ions_beyond_the_cell_eV": 0.33, "states": [{"charge": 3, "net_spin_μB": 0, "structure_in_HSE06": "One O lies between the sites, with 1 C at 1.11 Å, 8 O at 2.80 to 3.51 Å, 2 Si at 3.07 to 3.09 Å and 1 Ga at 3.50 Å. One C lies 0.61 Å from a 2-fold site of O, with 1 O at 1.11 Å and 1 Si at 2.00 Å. One Ga lies between the sites, with 4 O at 1.74 to 2.00 Å. A 4-fold site of Si is empty, 1.40 Å from the O, 1.62 Å from the C and 2.12 Å from the Ga. A 2-fold site of O is empty, 1.28 Å from the O, 2.27 Å from the C and 3.34 Å from the Ga. The two empty sites are 1.62 Å apart. Only an atom's twelve nearest neighbours are counted, and others may be as near as the last.", "relaxation_energy_eV": {"HSE06": 2.89, "DD-r²SCAN": 3.18, "HISS": 3.08, "r²SCAN": 2.6}, "phonon_energy_meV": {"HSE06": 20, "DD-r²SCAN": 19, "HISS": 19, "r²SCAN": 20}, "Huang_Rhys_factor": {"HSE06": 130.0, "DD-r²SCAN": 150.0, "HISS": 150.0, "r²SCAN": 120.0}}, {"charge": 2, "net_spin_μB": 1, "structure_in_HSE06": "One C lies between the sites, with 1 O at 1.22 Å and 1 Si at 2.06 Å. One Ga lies between the sites, with 4 O at 1.74 to 2.01 Å. A 2-fold site of O is empty, 1.02 Å from the C and 3.35 Å from the Ga. A 4-fold site of Si is empty, 1.51 Å from the C and 2.16 Å from the Ga. The two empty sites are 1.62 Å apart. Those two atoms are 3.62 Å apart.", "relaxation_energy_eV": {"HSE06": 2.44, "DD-r²SCAN": 2.63, "HISS": 2.61, "r²SCAN": 2.3}, "phonon_energy_meV": {"HSE06": 38, "DD-r²SCAN": 39, "HISS": 39, "r²SCAN": 38}, "Huang_Rhys_factor": {"HSE06": 58.0, "DD-r²SCAN": 61.0, "HISS": 61.0, "r²SCAN": 55.0}}], "electron_capture": {"reaction": "C_O–Ga_Si(+3) + e⁻ → C_O–Ga_Si(+2)", "centre": "attractive", "energy_released_eV": {"HSE06": 5.53, "DD-r²SCAN": 6.77, "HISS": 6.14, "r²SCAN": 5.27}, "barrier_on_the_curves_eV": {"HSE06": "not found, as the level stops moving", "DD-r²SCAN": "not found, as the level stops moving", "HISS": "not found, as the level stops moving", "r²SCAN": "not found, as the level stops moving"}, "Marcus's_barrier_eV": {"HSE06": 0.77, "DD-r²SCAN": 1.29, "HISS": 0.95, "r²SCAN": 0.81}, "emitted_light_eV": {"HSE06": 3.09, "DD-r²SCAN": 4.14, "HISS": 3.52, "r²SCAN": 2.97}, "absorbed_light_that_frees_the_carrier_eV": {"DD-r²SCAN": 9.94}, "no_cross_section": "The curves give none."}, "hole_capture": {"reaction": "C_O–Ga_Si(+2) + h⁺ → C_O–Ga_Si(+3)", "centre": "repulsive", "energy_released_eV": {"HSE06": 2.29, "DD-r²SCAN": 3.81, "HISS": 2.84, "r²SCAN": 1.34}, "barrier_on_the_curves_eV": {"HSE06": 0.06, "DD-r²SCAN": 0.07, "HISS": 0.01}, "Marcus's_barrier_eV": {"HSE06": 0.01, "DD-r²SCAN": 0.07, "HISS": 0.0, "r²SCAN": 0.13}, "emitted_light_eV": {"DD-r²SCAN": 0.64}, "absorbed_light_that_frees_the_carrier_eV": {"HSE06": 4.74, "DD-r²SCAN": 6.44, "HISS": 5.45, "r²SCAN": 3.64}, "doubts_on_the_cross_section": "In HSE06, DD-r²SCAN and r²SCAN the curves cross close to the minimum at which the coupling was taken, where a coupling that is linear in the move vanishes, so the cross-section may be off tenfold or more, mostly by being too small. A point charge overstates the repulsion of so heavy or weakly screened a carrier.", "direct_multiphonon_cross_section_at_300_K_cm²": {"HSE06": "under 1e-24", "DD-r²SCAN": "under 1e-24", "r²SCAN": "under 1e-24"}, "in_HSE06": {"coupling_eV_per_u½Å": 0.0083, "coupling_taken_at": "C_O–Ga_Si(+2)", "Sommerfeld_factor_at_300_K": 9.7e-17}}, "agreement_between_methods": {"the_level_lies": {"in the gap's lower half": "HSE06, DD-r²SCAN, HISS and r²SCAN"}, "the_electron's_capture_is": {"inverted": "HSE06, DD-r²SCAN, HISS and r²SCAN"}, "the_hole's_capture_is": {"not inverted": "HSE06, HISS and r²SCAN", "inverted": "DD-r²SCAN"}, "range_of_λ_among_the_hybrids_as_percent_of_its_mean": 8}, "atoms_in_HSE06": {"orbital_that_takes_the_carrier": "By Löwdin's projections at x = 0.43 and one k-point, which can make like atoms differ, it has 60% on C1 (mostly p), 25% on O1 (mostly p) and 5% on Si1 (mostly p), and 0% on the half of the atoms that is furthest from the defect.", "bonds_and_near_distances_that_change_most_Å_from_+3_to_+2": ["Si2–O1 3.072 → 1.861", "O1–C1 1.108 → 1.217", "Si1–C1 2.000 → 2.057", "Si2–O6 1.542 → 1.586", "Si1–O8 1.562 → 1.596", "Si2–O7 1.560 → 1.590"], "columns": "atom | place at x = 0, in Å from the defect's middle | move to x = 1, in Å | moments at x = 0 and 1, in μB | Bader charges likewise", "nearest_atoms": ["C1 | 1.03 -0.64 0.80 | 0.10 0.52 -0.24 | 0.00 0.62 | 1.11 0.57", "Ga1 | -2.42 -0.06 0.12 | -0.04 0.01 0.01 | 0.00 0.00 | 2.04 2.04", "O1 | 1.07 0.19 0.06 | 0.04 0.06 -0.66 | 0.00 0.17 | -1.10 -1.33", "O2 | -1.44 1.19 0.81 | 0.00 0.00 -0.03 | 0.00 0.01 | -1.50 -1.49", "O3 | -1.39 -1.33 -0.51 | -0.07 0.00 -0.01 | 0.00 0.00 | -1.49 -1.49", "O4 | -4.00 0.59 -0.90 | -0.06 0.03 0.00 | 0.00 0.00 | -1.61 -1.61", "Si1 | 1.27 -2.26 1.94 | -0.02 0.39 -0.33 | 0.00 0.09 | 3.30 3.25", "O5 | -4.04 -0.73 1.09 | -0.06 -0.01 -0.03 | 0.00 0.00 | -1.61 -1.62", "Si2 | 1.35 2.47 -1.97 | -0.03 -0.65 0.40 | 0.00 0.02 | 3.28 3.33", "O6 | 0.13 2.42 -2.92 | 0.00 -0.39 0.32 | 0.00 0.00 | -1.66 -1.67", "O7 | 2.67 1.75 -2.40 | 0.01 -0.24 0.04 | 0.00 0.00 | -1.65 -1.66", "O8 | 0.13 -2.37 3.01 | -0.07 0.30 -0.35 | 0.00 0.00 | -1.66 -1.67"]}, "curves_in_HSE06": {"columns": "x | Q in u½Å | the cell's energy in eV above its own minimum, of C_O–Ga_Si(+3) | of C_O–Ga_Si(+2). Brackets mark a point that the curve leaves out, as one charge's electrons are changing their state there or before it, and a dash one that wasn't obtained.", "points": ["-0.73 | -5.91 | 2.616 | –", "-0.56 | -4.56 | 1.428 | –", "-0.40 | -3.22 | 0.640 | (2.612)", "-0.23 | -1.88 | 0.194 | 2.333", "0.00 | 0.00 | 0.000 | 2.112", "0.14 | 1.16 | 0.054 | 1.935", "0.29 | 2.31 | 0.201 | 1.702", "0.43 | 3.47 | 0.433 | 1.362", "0.57 | 4.62 | 0.757 | 0.946", "0.71 | 5.78 | 1.194 | 0.519", "0.86 | 6.93 | 1.775 | 0.162", "1.00 | 8.09 | 2.558 | 0.000", "1.14 | 9.23 | 3.664 | 0.258", "1.21 | 9.77 | 4.377 | 0.636", "1.29 | 10.44 | (5.520) | 1.453", "1.36 | 11.04 | (6.937) | 2.665"]}, "host_crystal": {"primitive_cell_Å": ["4.9192 0.0000 0.0000", "-2.4596 4.2602 0.0000", "0.0000 0.0000 5.4160"], "supercell_matrix": [[-2, 1, 0], [-2, -3, 0], [2, 1, 2]], "nearest_image_Å": 13, "means_over_directions_in_r²SCAN": {"optical_permittivity": 2.4, "static_permittivity": 4.5, "mean_longitudinal_optical_phonon_meV": 124}, "masses_of_one_band_and_valley_in_HSE06": {"electron": {"density_of_states": 0.49, "harmonic_mean": 0.49}, "hole": {"density_of_states": 4.2, "harmonic_mean": 3.0}}}, "notes_on_the_results": {"notes_with_values_in_HSE06_unless_they_name_another_method": ["In C_O–Ga_Si(+3), Ga has left its site.", "The search for starts, in HSE06 or r²SCAN, met a state well under its own lowest C_O–Ga_Si(+3), at this charge or another, in which the host had rearranged further or another defect had formed. That state wasn't taken as a start.", "This C_O–Ga_Si(+2) lies 0.64 eV above the lowest that was found at that charge, which is no longer the defect as it's named. The level between the two charges' lowest states is at 1.65 eV from the valence band's edge.", "In C_O–Ga_Si(+2), C has left its site.", "In C_O–Ga_Si(+2), Ga has left its site.", "C_O–Ga_Si(+2) is never the lowest charge among the forms that keep its name (a negative U), by at least 0.61 eV: +3 and +1 are equal at 1.68 eV from the valence band's edge.", "The search for starts, in HSE06 or r²SCAN, met a state well under its own lowest C_O–Ga_Si(+2), at this charge or another, in which the host had rearranged further or another defect had formed. That state wasn't taken as a start.", "In HSE06, DD-r²SCAN, HISS and r²SCAN the charge correction of C_O–Ga_Si(+3) is large or fits poorly, so the level is less sure.", "In HSE06, DD-r²SCAN, HISS and r²SCAN the level stops moving along the line before it reaches the conduction band. An excited state, which an extended curve may follow, or other motions could still take it there, so this doesn't show that electrons are captured slowly.", "In HSE06, DD-r²SCAN, HISS and r²SCAN an atom moves by over 0.6 Å, so one straight vibration describes the change only roughly.", "A level that involves a strongly relaxed state can depend on the cell. "]}, "run_times": ["HSE06 relaxation and search for lower electronic states in our DFT code, 3 runs (144 atoms): 17 to 33 s each on one H100.", "HSE06 in our DFT code: both charges' relaxations, the points of both curves, and the searches for lower electronic states (144 atoms): 157 s on one H100.", "HSE06 relaxation of the perfect supercell, and band edges in the primitive cell, in our DFT code (144 atoms): 15 s on one H200.", "HSE06 electron–phonon couplings with the band edges in our DFT code (144 atoms): 119 s on one H100.", "DD-r²SCAN in our DFT code: both charges' relaxations, the points of both curves, and the searches for lower electronic states (144 atoms): 242 s on one H100.", "DD-r²SCAN relaxation of the perfect supercell, and band edges in the primitive cell, in our DFT code (144 atoms): 14 s on one H200.", "HISS in our DFT code: both charges' relaxations, the points of both curves, and the searches for lower electronic states (144 atoms): 290 s on one H100.", "HISS relaxation of the perfect supercell, and band edges in the primitive cell, in our DFT code (144 atoms): 24 s on one H200.", "r²SCAN in our DFT code: both charges' relaxations, the points of both curves, and the searches for lower electronic states (144 atoms): 1,125 s on 32 vCPUs (AMD EPYC 9755).", "r²SCAN relaxation of the perfect supercell, and band edges in the primitive cell, in our DFT code (144 atoms): 10 s on 32 vCPUs (AMD EPYC)."]}